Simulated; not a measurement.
{"formula": "Na3SnSi3O9F", "space_group": "C2/m", "property": "lattice thermal conductivity", "of": {"temperature_K": 300}, "method": {"name": "the phonons' Boltzmann equation with three-phonon, four-phonon and isotope scattering, and wave-like tunnelling between branches, on forces from r²SCAN", "program": "The DFT code, phono3py 4.13 and FourPhonon 1.3, with our own scripts for the force constants", "known_error": "In our test of r²SCAN near 300 K on 44 crystals that are bonded in three dimensions, it lay typically 13% above single crystals' measured values and 50% above polycrystals', and one in ten was off by a factor of 2."}, "notes": ["The conductivity is a mean over directions, for the perfect lattice as it is at 0 K, whether or not that survives to this temperature.", "The force constants were fitted to the forces in 70 randomly displaced supercells, with Born charges found by perturbation theory with r²SCAN.", "The strongest bonds set the cubic forces' share, which says little of a loosely held atom.", "The carriers' medians are weighted by the heat that each mode carries, and that of the free path needn't be the product of the other two. These medians follow whichever modes still carry the heat, so more scattering can raise them.", "Branches are counted from the lowest at each wavevector.", "The phonons' mesh has 126 wavevectors, and a listed mode's share of the heat is that of all its equivalent wavevectors together. The modes nearest Γ also stand for the longer waves that the mesh misses, so their shares, and those of the lowest frequencies, depend on the mesh. The four-phonon rates are sampled at random, so the lifetime and share of a mode that is scattered mostly that way can be far off.", "Tunnelling between branches is in the conductivity, and is left out of the shares of the heat and of the medians.", "An element's sites are numbered in the order in which the structure lists them.", "Wavevectors q are in the reciprocal axes of the conventional cell. After ≡ comes the shortest equivalent one.", "The values leave out spin–orbit coupling.", "The remaining notes are on the crystal's structure and ground state.", "The gap in r²SCAN is typically 20 to 30% too narrow, by our tests."], "structure": {"cell": {"a": 10.561, "b": 13.98, "c": 6.527, "beta": 111.78}, "sites": [["Na", "4i", 0.0112, 0, 0.7626], ["Na", "8j", 0.2423, 0.1356, 0.5796], ["Sn", "4g", 0, 0.2238, 0], ["Si", "4h", 0, 0.2856, 0.5], ["Si", "8j", 0.2023, 0.3895, 0.8986], ["O", "4i", 0.3421, 0, 0.0915], ["O", "8j", 0.051, 0.2227, 0.3387], ["O", "8j", 0.1287, 0.3539, 0.6405], ["O", "8j", 0.1347, 0.114, 0.0364], ["O", "8j", 0.1496, 0.3245, 0.0549], ["F", "4i", 0.1491, 0, 0.5693]], "relaxed_in": "r²SCAN", "starting_structure": "a measured one from the Crystallography Open Database"}, "values": {"conductivity_W_per_m_K": 2.6, "conductivity_by_axis_W_per_m_K": {"a": 2.7, "b": 2.2, "c": 2.7}, "principal_conductivities_W_per_m_K": [2.2, 2.5, 3.1], "isotopically_pure_conductivity_W_per_m_K": 2.6, "conductivity_in_100_nm_grains_W_per_m_K": 2.1, "conductivity_by_axis_within_one_100_nm_grain_W_per_m_K": {"a": 2.1, "b": 1.8, "c": 2.2}, "frequency_below_which_heat_is_carried_in_100_nm_grains_cm-1": {"50%": 68, "90%": 255}, "percent_of_heat_by_the_lowest_three_branches_in_100_nm_grains": 54, "lattice_thermal_diffusivity_mm2_per_s": 1.2, "isochoric_heat_capacity_MJ_per_m3_K": 2.2, "heat_carriers": {"median_free_path_nm": 16, "median_speed_km_per_s": 3.0, "median_lifetime_ps": 5.5, "percent_of_heat_capacity_that_carries_half_the_heat": 0.6}, "frequency_below_which_heat_is_carried_cm-1": {"50%": 55, "90%": 212}, "percent_of_heat_by_frequency_cm-1": {"0 to 50": 44, "50 to 100": 29, "100 to 150": 10, "150 to 200": 6, "200 to 250": 3, "250 to 300": 2, "300 to 350": 1, "over 350": 5}, "percent_of_heat_by_branch": {"1": 17, "2": 32, "3": 15, "4": 3, "5": 1, "6": 2, "7 to 102": 30}, "modes_that_carry_the_most_heat": [{"branch": 3, "at": "q = (0, 1/3, 0)", "equivalent_wavevectors": 2, "frequency_cm-1": 48, "speed_km_per_s": 5.9, "lifetime_ps": 13, "percent_of_heat": 5.5}, {"branch": 2, "at": "q = (0, 0, 1/7)", "equivalent_wavevectors": 2, "frequency_cm-1": 29, "speed_km_per_s": 3.8, "lifetime_ps": 33, "percent_of_heat": 5.3}, {"branch": 2, "at": "q = (1/3, 0, 0)", "equivalent_wavevectors": 2, "frequency_cm-1": 39, "speed_km_per_s": 3.7, "lifetime_ps": 18, "percent_of_heat": 4.1}, {"branch": 2, "at": "q = (1/3, 0, −1/7)", "equivalent_wavevectors": 2, "frequency_cm-1": 44, "speed_km_per_s": 3.3, "lifetime_ps": 23, "percent_of_heat": 4.0}, {"branch": 1, "at": "q = (1/3, 0, −1/7)", "equivalent_wavevectors": 2, "frequency_cm-1": 35, "speed_km_per_s": 3.6, "lifetime_ps": 19, "percent_of_heat": 4.0}, {"branch": 2, "at": "q = (0, 1/3, 0)", "equivalent_wavevectors": 2, "frequency_cm-1": 26, "speed_km_per_s": 3.1, "lifetime_ps": 30, "percent_of_heat": 3.3}, {"branch": 2, "at": "q = (0, 1/3, 1/7)", "equivalent_wavevectors": 4, "frequency_cm-1": 42, "speed_km_per_s": 3.6, "lifetime_ps": 12, "percent_of_heat": 3.2}, {"branch": 2, "at": "q = (1/3, 1/3, −1/7)", "equivalent_wavevectors": 4, "frequency_cm-1": 47, "speed_km_per_s": 3.0, "lifetime_ps": 14, "percent_of_heat": 3.2}], "heat_capacity_weighted_anharmonic_linewidth_percent_of_frequency": 2.9, "cubic_forces_at_classical_thermal_displacements_percent_of_harmonic": 15, "four_phonon_percent_of_heat_carrying_phonons_scattering": 23, "tunnelling_percent_of_conductivity": 23}, "ground_state": {"method": "r²SCAN", "program": "dft", "energy_above_hull_meV_per_atom": 0, "magnetic_order": "none"}, "notes_on_the_results": {"notes": ["The direction of the lowest principal value lies along b.", "The conductivity would be 30% higher without four-phonon scattering, and unchanged in the relaxation-time approximation.", "Our own correction for the longest sound waves, which phono3py's mesh samples poorly, gives 15% of the conductivity.", "The grains' walls are taken to scatter every phonon. The conductivity in grains includes 0.60 W/(m K) of tunnelling, which was calculated again with the walls' scattering added to the modes' widths. The values by axis within one grain include tunnelling.", "Tunnelling isn't calculated again for the mean values without four-phonon scattering and with one isotope of each element, but is held at 0.60 W/(m K).", "By the fitted force constants, the lowest optical mode at Γ is 58 cm⁻¹, with 64% of its kinetic energy on O (31% on O3 and 17% on O2), 16% on Sn and 14% on Si (14% on Si2); and the lowest mode of the waves that double the cell, at the zone-boundary point q = (1, 0, 0) ≡ (0, 1, 0), is 37 cm⁻¹, with 65% of its kinetic energy on O (25% on O3 and 14% on O1), 15% on Sn and 14% on Na (12% on Na2). Under 40 cm⁻¹ the fit can be off by tens of cm⁻¹, and can hide a weak instability. A mode can be low because its atoms are heavy, so these shares needn't show which atom is held most loosely.", "A separate calculation of its harmonic spectrum, by frozen waves, found no imaginary mode at its own wavevectors."]}, "run_times": {"this_property": ["Drawing of randomly displaced supercells: 5 s on 4 vCPUs (AMD EPYC).", "r²SCAN single point, 74 runs: from 7 s (102 atoms, 4 k-points) to 40 s (136 atoms, 2×2×2 k-mesh) on 16 vCPUs, summing to 21 min.", "r²SCAN DFPT permittivity and Born charges with their ground state (34 atoms, 24 k-points, further k-points of its own for the field's response): 26 s on 16 vCPUs (AMD EPYC).", "phono3py and FourPhonon, phonon Boltzmann transport with three-phonon scattering and randomly sampled four-phonon processes, after a fit of force constants to given forces (34 atoms, 126 three-phonon q-points): 11 min on 16 vCPUs (AMD EPYC).", "Together these used 8.7 vCPU-hours."]}}